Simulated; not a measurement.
{"formula": "ScMgSn", "space_group": "P4/nmm", "property": "orbital make-up of the electronic states", "method": {"name": "r²SCAN, with Löwdin's projections of the states", "program": "our DFT code", "known_error": "In our tests on 61 crystals, our DFT code and VASP agreed within 0.05 eV on a centre and 1 point on a share nine times in ten, but another choice of orbitals often changes a share by 10 to 60% of itself, and typically moves a centre by 0.1 eV, or by 0.3 for an early metal's d and 0.7 for a metal's p."}, "notes": ["Our DFT code projects the states on free atoms' orbitals, made orthogonal by Löwdin's method, and our own script averages over energy, so counts and shares are approximate.", "A shell's centre is the mean energy of the middle 80% of its filled states, over all its element's atoms, and its marks are the means around their 10% and 90% points. Its count includes its share of the bonds, so a formally empty shell has one too.", "Energies are from the Fermi level, and states are counted down to −17 eV. A shell may have gaps between its marks, so its centre is a mean and needn't be a level. Weight in a distant band can pull a mark far out, and the centre too.", "Densities of states are of both spins, and are converged to about 5%, except beside narrow peaks and in dips. Those at the Fermi level are averaged over about 0.1 eV, so beside a steep edge they take in its tail.", "The rest of the states lies in shells that aren't named, such as most elements' outer s, or in no orbital, as between the atoms. Most metals' empty p shells aren't projected on, so their neighbours' counts and shares take in part of that weight.", "The d shell of Sc is wide enough to take in part of the neighbours' states, so its weight in the filled states and at the Fermi level can be too high.", "These states are calculated without spin–orbit coupling, which would split Sn 5p."], "caution": "The crystal's structure or ground state is in some doubt; see the notes after the results.", "values": {"filled_shells": {"Sc 3d": {"electrons_per_atom": 1.9, "centre_eV": -1.41, "lower_mark_eV": -4.7, "upper_mark_eV": -0.2}, "Sn 5s": {"electrons_per_atom": 1.5, "centre_eV": -7.82, "lower_mark_eV": -8.8, "upper_mark_eV": -4.7}, "Sn 5p": {"electrons_per_atom": 3.8, "centre_eV": -2.56, "lower_mark_eV": -4.5, "upper_mark_eV": -1.0}}, "states_at_the_fermi_level_per_eV_per_atom": 0.52, "mean_states_per_eV_per_atom_in_ranges_from_the_fermi_level": {"−1.5 to 0 eV": 0.49, "−0.3 to 0 eV": 0.62, "0 to 0.3 eV": 0.57, "0 to 1.5 eV": 0.62}, "shares_at_the_fermi_level_percent": {"Sc 3d": 67, "Sn 5p": 10, "Sn 5s": 1, "the rest": 22}, "states_at_the_fermi_level_per_eV_per_atom_of_its_element": {"Sc 3d": 1.04, "Sn 5s": 0.014, "Sn 5p": 0.15}}, "structure": {"origin_choice": 2, "cell": {"a": 4.239, "c": 7.687}, "sites": [["Sc", "2c", 0.25, 0.25, 0.3498], ["Mg", "2a", 0.75, 0.25, 0], ["Sn", "2c", 0.25, 0.25, 0.7304]], "relaxed_in": "r²SCAN", "starting_structure": "a calculated one from the Alexandria database"}, "ground_state": {"method": "r²SCAN", "program": "our DFT code", "energy_above_hull_meV_per_atom": 80, "magnetic_order": "antiferromagnetic"}, "notes_on_the_results": {"notes": ["Within 1.5 eV of the Fermi level the density of states, per eV and atom and averaged over about 0.1 eV, is highest (0.82) at −0.35 eV. Within 1.5 eV of the Fermi level it is lowest (0.18) at −0.70 eV.", "The remaining notes are on the crystal's structure and ground state.", "The crystal lies 80 meV per atom above another structure of this formula, one from our own calculations in space group I4/mmm.", "Only some starts reach its moments, and DFT often gives such a metal moments that the real one lacks, so this one's may not be real."]}, "run_times": {"this_property": ["Our DFT code, r²SCAN single point with density of states (12 atoms, 243 k-points, 1,280-point k-mesh for the density of states, spin-polarised): 34 s on 16 vCPUs (Intel Xeon)."]}}